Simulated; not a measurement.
{"reaction": "Mg(OH)2 → Mg(OH) + OH", "what": "Loss of OH from dihydroxomagnesium as a radical, in the gas", "ligands": {"OH": "hydroxo"}, "about": "Each species is calculated as one uncharged molecule in vacuum, in its lowest form found, whatever its form in a real solid, liquid or vapour. Molecules are chosen to fill series, and some have never been made.", "series": ["Loss of OH from M(OH)2 as a radical, in the gas", "Loss of X from MgX2 as a radical, in the gas", "Loss of OH from Mg(OH)Z as a radical, in the gas"], "method": {"program": "The DFT code, in Gaussian basis sets, with all electrons and scalar relativity (X2C).", "structures": "Shapes, conformers and spins were searched with the learned potential OrbMol-v2. The lowest few of each spin were then relaxed in PBE0-D3(BJ), which also gave the harmonic vibrations. That used x2c-TZVPPall on C and H, and the energies' basis on other atoms.", "energies": "Single points on those structures, each with a search for lower electronic states, in x2c-TZVPPall (quadruple zeta from K on) with added diffuse functions, and with no counterpoise correction. Open shells are unrestricted, and so is a singlet where that lowers it. Each species has the spin that is lowest in ωB97M-V, which is the main method. ωB97M(2) is a double hybrid.", "CCSD(T)": "On restricted Hartree–Fock orbitals, in x2c-TZVPPall, plus MP2's change on going to x2c-QZVPPall with added diffuse functions. Hf to Hg instead have cc-pwCVTZ-PP and cc-pwCVQZ-PP, with core potentials. The valence is correlated, with any shells just under it, and the rest is frozen. It isn't extrapolated to a complete basis.", "thermal_terms": "An ideal gas at 1 bar, of rigid rotors with PBE0-D3(BJ)'s unscaled harmonic vibrations. The entropy of modes under about 100 cm⁻¹ is damped by Grimme's formula. Only one conformer counts, so entropies and free energies of floppy molecules are rough. All the methods share these terms, and the spin–orbit shift.", "charges_and_bond_orders": "Intrinsic charges and spin populations come from the DFT code's own form of intrinsic atomic orbitals, and bond orders are Wiberg–Mayer indices in similar orbitals.", "spin_orbit_coupling": "Only degenerate radicals' first-order lowering is counted, from their PBE0 orbitals, or for a free atom from the DFT code's built-in PBE atom."}, "check_against_measurements": "This reaction counts as unchecked, as the check had too few cases like it. On 36 measured main-group bond enthalpies (nearly all to H, halogens or alkyls, and none of them to Ga or In), ωB97M-V is off by a mean of 10 kJ/mol (3.1%), and passes the marks that were set beforehand.", "check_of_the_search": "Of 139 random reactions that were searched again, with 2.5 times the effort and other random starts, 0 of 263 species and 2 of 32 saddles came out over 4 kJ/mol lower. The largest fall in a barrier was 41 kJ/mol (13%). The reaction enthalpies moved by a mean of 0.1 kJ/mol (0.04%). That leaves out 1 whose repeat hadn't ended.", "products_less_reactants": {"enthalpy_at_298_K_kJ_per_mol": {"ωB97M-V": 455.7, "PBE0-D3(BJ)": 428.0, "r²SCAN-D4": 433.0, "ωB97M(2)": 438.8, "CCSD(T)": 454.4}, "agreement": "The 5 values agree on its sign. They span 28 kJ/mol, or 6% of ωB97M-V's.", "its_parts_kJ_per_mol": {"ωB97M-V electronic energy": 464.6, "spin–orbit shift": -0.8, "PBE0-D3(BJ) zero-point energy": -10.5, "heating to 298 K": 2.5}, "PBE0-D3(BJ)_entropy_at_298_K_J_per_mol_K": 133, "ωB97M-V_Gibbs_energy_at_1_bar_kJ_per_mol": {"298 K": 416, "500 K": 389, "700 K": 362}, "D3(BJ)_dispersion's_part_of_PBE0's_value_kJ_per_mol": 1.2}, "the_broken_bond_in_PBE0-D3(BJ)": {"ligand": "OH", "distances_Å": {"Mg–O": 1.774}, "bond_order": 0.33, "relaxed_force_constant_N_per_m": 203, "ligand's_intrinsic_charge_e": -0.88, "ligand's_Bader_charge_e": -0.88, "electronic_energy_to_part_the_unrelaxed_fragments_kJ_per_mol": 438, "their_relaxation_afterwards_kJ_per_mol": {"the rest": 0, "the ligand": -1}}, "ceilings_on_the_rate": {"method": "A rough ceiling, as no path was searched: the equilibrium constant, times the rate at which the two products would rejoin if every collision of hard spheres 5 Å across did so, and at most kT/h. A barrier to rejoining, a change of spin or the need to line up makes the real rate lower, perhaps by powers of ten. It's the forward rate alone, in the high-pressure limit, so a small molecule at a reactor's pressure can be far slower, and a surface far faster. The rates aren't checked against measurements, and an error of 10 kJ/mol changes one 8-fold at 300 °C. The methods share their entropies, whose error can be tenfold too, and isn't in the spread.", "200 °C": {"log10_of_the_rate_per_s": {"ωB97M-V": -33.3, "PBE0-D3(BJ)": -30.2, "r²SCAN-D4": -30.7, "ωB97M(2)": -31.4, "CCSD(T)": -33.1}, "spread_across_methods_in_powers_of_ten": 3.1, "in_ωB97M-V": {"set_by": "the products' parting", "ΔH_kJ_per_mol": 455, "log10_of_the_prefactor_of_exp(−ΔH/RT)_per_s": 16.9}}, "300 °C": {"log10_of_the_rate_per_s": {"ωB97M-V": -24.5, "PBE0-D3(BJ)": -22.0, "r²SCAN-D4": -22.4, "ωB97M(2)": -23.0, "CCSD(T)": -24.4}, "spread_across_methods_in_powers_of_ten": 2.5, "in_ωB97M-V": {"set_by": "the products' parting", "ΔH_kJ_per_mol": 454, "log10_of_the_prefactor_of_exp(−ΔH/RT)_per_s": 16.8}}, "400 °C": {"log10_of_the_rate_per_s": {"ωB97M-V": -18.4, "PBE0-D3(BJ)": -16.2, "r²SCAN-D4": -16.6, "ωB97M(2)": -17.1, "CCSD(T)": -18.3}, "spread_across_methods_in_powers_of_ten": 2.1, "in_ωB97M-V": {"set_by": "the products' parting", "ΔH_kJ_per_mol": 453, "log10_of_the_prefactor_of_exp(−ΔH/RT)_per_s": 16.7}}}, "species": [{"species": "Mg(OH)2", "name": "dihydroxomagnesium", "formula": "H2MgO2", "spin": "singlet", "starts_relaxed": {"by the learned potential": 32, "by DFT, until clearly higher": 3}, "in_PBE0-D3(BJ)": {"bonds_to_the_centre": [{"ligand": "OH", "count": 2, "distances_Å": {"Mg–O": 1.774}, "bond_order": 0.33, "relaxed_force_constant_N_per_m": 203, "ligand's_intrinsic_charge_e": -0.88}], "angles_degrees": {"O–Mg–O": [180]}, "centre's_charge_e": {"intrinsic": 1.75, "Bader": 1.77}, "dipole_moment_D": 0.12, "highest_filled_level_eV": -7.94, "orbital_gap_eV": 6.76, "zero_point_energy_kJ_per_mol": 62.4, "entropy_at_298_K_J_per_mol_K": 295, "strongest_harmonic_infrared_bands_[cm⁻¹,km/mol]": [[160, 57], [199, 241], [211, 28], [902, 187], [4069, 149]], "atoms_Å": "Mg 0.000 0.000 0.000; O 0.005 -1.767 -0.159; H 0.123 -2.529 -0.710; O -0.012 1.767 0.150; H -0.052 2.539 0.698"}}, {"species": "Mg(OH)", "name": "hydroxomagnesium", "formula": "HMgO", "spin": "doublet", "⟨S²⟩_in_ωB97M-V": 0.75, "starts_relaxed": {"by the learned potential": 8, "by DFT, until clearly higher": 3}, "in_PBE0-D3(BJ)": {"bonds_to_the_centre": [{"ligand": "OH", "count": 1, "distances_Å": {"Mg–O": 1.78}, "bond_order": 0.29, "relaxed_force_constant_N_per_m": 107, "ligand's_intrinsic_charge_e": -0.93}], "centre's_charge_e": {"intrinsic": 0.93, "Bader": 0.91}, "centre's_intrinsic_spin_population": 0.93, "dipole_moment_D": 1.49, "highest_filled_level_eV": -5.4, "orbital_gap_eV": 3.11, "zero_point_energy_kJ_per_mol": 29.3, "entropy_at_298_K_J_per_mol_K": 245, "strongest_harmonic_infrared_bands_[cm⁻¹,km/mol]": [[746, 98], [4059, 48]], "atoms_Å": "Mg 0.000 0.000 0.000; O -0.503 1.122 -1.287; H -0.412 1.817 -1.925"}}, {"species": "OH", "name": "hydroxyl radical", "formula": "HO", "smiles": "[OH]", "spin": "doublet", "⟨S²⟩_in_ωB97M-V": 0.753}], "run_times": ["search over shapes, conformers and spins, with the learned potential OrbMol-v2, 3 runs (2 to 5 atoms): 8 to 32 s each on 4 vCPUs (AMD EPYC, Intel Xeon).", "PBE0-D3(BJ) relaxations and vibrations, in the DFT code, 3 runs (2 to 5 atoms): 5 to 111 s each on 4 vCPUs (AMD EPYC, Intel Xeon).", "single points in four functionals, with PBE0's charges and bond orders, in the DFT code, 3 runs (2 to 5 atoms): 8 to 31 s each on 4 vCPUs (AMD EPYC).", "CCSD(T) in a triple-zeta basis, and MP2 in a quadruple-zeta one, in the DFT code, 3 runs (2 to 5 atoms): 3 to 11 s each on 4 vCPUs (AMD EPYC).", "PBE0-D3(BJ) single points of the two unrelaxed fragments, in the DFT code (3 atoms): 7 s on 4 vCPUs (AMD EPYC)."]}